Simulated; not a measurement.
{"material": "amorphous C₅₆B₄₄ at 2.501 g/cm³", "nominal_atomic_percent": {"B": 44.0, "C": 56.0}, "how_its_cells_were_made": "Learned potentials (NEPs) cooled 6 melts of about 100 atoms (starting temperature 3600 to 3900 K) at 7.8 to 34 K/ps, at the stated density. Of several coolings of each, the amorphous one of lowest energy was annealed by the learned potential PET-MAD. The amorphous ones were 6 from NEP89. VASP, in r²SCAN+rVV10 without spin, then relaxed each glass's atoms at 0 K. Springs hindered gas molecules from forming while it was hot. The density is an input. So fast a quench leaves far more dangling bonds than a real film has, and the composition may really crystallise or unmix.", "cell": "Number 2 of 6. One cell's values scatter about the glass's.", "atoms_in_the_cell": {"B": 44, "C": 56}, "structure": {"method": "A learned potential's quench, last relaxed in r²SCAN+rVV10 by our DFT code.", "cubic_cell_side_angstrom": 9.135, "positions_angstrom": {"B": [[8.53, 8.24, 1.23], [9.07, 7.57, 8.27], [1.56, 7.39, 3.03], [1.83, 7.26, 1.19], [5.25, 6.84, 6.49], [7.99, 0.17, 4.22], [5.19, 7.67, 8.97], [3.17, 6.7, 7.92], [4.78, 4.66, 8.11], [0.98, 4.91, 3.02], [3.75, 2.03, 3.38], [8.69, 0.61, 2.03], [7.23, 3.97, 2.29], [1.38, 0.6, 3.93], [3.72, 8.74, 2.78], [1.31, 4.98, 7.48], [6.72, 8.55, 9.13], [3.8, 9.08, 7.22], [2.67, 5.89, 2.8], [2.37, 3.17, 3.64], [4.31, 5.45, 0.51], [4.9, 1.33, 1.15], [5.78, 0.27, 3.2], [1.36, 2.12, 7.91], [3.28, 2.2, 8.48], [2.53, 8.92, 5.11], [3.68, 3.88, 1.42], [6.15, 4.17, 5.95], [6.94, 7.7, 1.46], [4.89, 2.92, 8.23], [2.47, 5.25, 1.18], [7.1, 2.02, 0.38], [6.41, 2.25, 4.22], [7.99, 0.51, 7.2], [2.08, 6.34, 5.45], [1.59, 0.4, 0.01], [4.25, 2.12, 5.4], [8.02, 6.34, 1.41], [7.63, 3.6, 5.05], [5.28, 3.89, 0.49], [1.23, 2.94, 1.33], [3.74, 4.85, 6.68], [8.92, 2.48, 3.32], [7.22, 7.72, 6.49]], "C": [[5.16, 5.38, 3.62], [6.87, 3.57, 0.8], [2.13, 3.58, 8.2], [1.79, 7.79, 5.76], [6.65, 7.28, 4.05], [4.21, 6.2, 3.05], [2.78, 0.75, 8.21], [0.78, 8.17, 0.38], [0.17, 0.35, 6.54], [6.01, 1.8, 8.09], [1.01, 3.33, 2.87], [4.43, 6.98, 0.94], [8.38, 5.55, 0.12], [6.61, 5.8, 3.87], [4.72, 4.06, 3.86], [3.55, 3.59, 7.51], [7.62, 8.21, 7.86], [7.48, 3.03, 3.5], [4.4, 7.63, 7.57], [2.5, 5.75, 6.82], [2.82, 2.22, 4.71], [3.73, 3.55, 2.95], [5.61, 0.02, 5.37], [5.28, 3.2, 4.9], [4.6, 7.46, 2.42], [8.13, 7.74, 4.2], [1.93, 1.22, 5.33], [0.01, 7.15, 3.25], [8.82, 5.15, 7.02], [7.45, 3.14, 6.59], [6.05, 7.94, 2.76], [8.5, 7.27, 5.62], [5.97, 7.72, 5.42], [1.13, 1.39, 6.5], [4.24, 2.61, 0.57], [8.28, 5.82, 5.84], [7.13, 1.82, 7.28], [0.69, 1.77, 0.3], [7.31, 5.13, 5.06], [1.78, 5.87, 4.03], [3.0, 6.58, 0.35], [4.53, 0.67, 5.99], [7.72, 4.34, 8.92], [8.87, 5.82, 2.73], [8.51, 1.53, 0.83], [9.09, 0.97, 3.49], [4.51, 0.95, 2.62], [0.52, 8.13, 6.12], [2.06, 3.96, 0.56], [6.57, 0.78, 4.5], [7.98, 4.08, 7.55], [7.48, 5.43, 2.66], [0.07, 6.01, 8.18], [5.97, 0.85, 0.13], [5.26, 5.27, 6.68], [2.38, 8.68, 3.49]]}}, "density": {"method": "It's an input.", "g_per_cm3": 2.5}, "pressure": {"method": "The static pressure at that density, in r²SCAN+rVV10 by our DFT code.", "known_error": "It was within 1.5 GPa of VASP's in 19 films. It depends on the quench, and isn't a prediction of a deposited film's stress.", "gpa": 2.9}, "thermal_conductivity": {"method": "Calculated by the harmonic theory of Allen and Feldman, in r²SCAN+rVV10 without spin, by our plane-wave PAW DFT code. That relaxed the cell's atoms again at its volume, to 0.003 eV/Å, and found its force constants by perturbation theory, at 500 eV and the k-point (¼, ¼, ¼). They were interpolated to 4×4×4 wavevectors, with the long-ranged forces of the Born charges. A mode's diffusivity sums its couplings to the others by the heat flux, and we gave that sum's delta function a Gaussian's standard deviation of 2.4 meV, which is four spacings of the lower half of the modes. The modes have Bose–Einstein statistics, and the structure is frozen at every temperature. Anharmonicity, the long free paths of sound waves, any electrons' heat and a film's interfaces are left out.", "known_error": "It failed its check, and can read far too low. For 17 films of silicon nitride, silicon and carbon at room temperature, it gave a median 0.7 of the measured value, and 0.4 to 1.0 for eight in ten. It told them apart no better than one constant does. Hydrogenated silicon came out at a third of the measured value, and a bulk diamond-like carbon at under a tenth. Three carbon films read 0.8 to 1.5 at room temperature, and 0.4 to 0.9 at 100 K.", "cautions": ["Some of these results are doubtful; see the notes after them."], "at_300_k_w_per_m_k": 1.81, "along_x_y_and_z_at_300_k_w_per_m_k": [1.77, 2.02, 1.65], "by_temperature_w_per_m_k": {"100 K": 0.433, "150 K": 0.817, "200 K": 1.2, "250 K": 1.53, "300 K": 1.81, "400 K": 2.21, "500 K": 2.47, "600 K": 2.64}, "notes_on_the_results": {"cautions": ["In this cell, halving or doubling the Gaussian changes the value at 100 K by 27%."]}}, "dielectric_response": {"method": "Perturbation theory in r²SCAN+rVV10 by our DFT code, on a shifted 2×2×2 mesh, with the ions' part from the harmonic modes at Γ. One soft mode can dominate that part in a cell.", "known_error": "These weren't checked against measurements, and defect levels in a quenched cell's gap can inflate them. In 16 cells the electronic constant was a median 7% above that of a method in VASP, and the static one 11%.", "electronic_dielectric_constant": 11.1, "static_dielectric_constant": 15.7, "mean_born_charges_e": {"B": 1.23, "C": -0.97}}, "run_times": ["r²SCAN+rVV10 relaxation, perturbation theory with a field and Allen–Feldman sums in our DFT code (100 atoms): 363 s on 16 vCPUs (AMD EPYC)."]}